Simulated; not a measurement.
{"formula": "Mg2Mn12P7", "space_group": "P-6", "property": "magnetic ground state among collinear orders", "method": {"name": "r²SCAN", "program": "dft", "known_error": "On metals of V to Ni other than oxides and halides in our tests, it told rightly whether a magnet has a net moment or is an antiferromagnet in 82 of 96, made strong magnets' net moments 14% too large on average, and gave moments to 13 of 22 that have no magnetic order. Its competing phases and elements may have used any of our builds. Put on one zero, their energies agreed within 0.13 meV per atom in nine of ten, but about one magnetic run in fifty ended in another state."}, "notes": ["The moments are spins alone, and a site's is that within a sphere whose radius is about 0.4 of its atom's shortest bond.", "A label such as Mn1 counts that element's sites, in the structure's order.", "Plain r²SCAN's moments in the antiferromagnetic metals that we tested were about right where the measured ones are large, but 1 to 2 μB too high where those are about 2 μB or less. Plain r²SCAN also gives moments, small or large, to many metals that have no magnetic order.", "r²SCAN's large moments on Mn made several metals' volumes over 5% too large in our tests."], "caution": "Some of these results are doubtful; see the notes after them.", "values": {"magnetic_order": "antiferromagnetic", "kind_of_order_is_decided_in_this_method": true, "net_moment_μB_per_formula_unit": 0.0, "site_moments_μB": {"Mn1": [2.7, -2.7, 2.62, -2.62], "Mn2": [2.81, -2.81, 2.75, -2.75, 2.49, -2.49], "Mn3": [2.52, -2.52, 2.4, -2.4, 1.93, -1.93], "Mn4": [3.59, -3.59, 3.51, -3.51], "P2": [0.08, -0.08, 0.0], "P3": [0.07, -0.07, 0.02, -0.02]}, "list_of_orders": [{"order": "the ground state's order (spins opposed in 2/3 of the Mn2–Mn3 pairs at 2.61 Å, none of the Mn1–Mn3 pairs at 2.63 Å, none of the Mn1–Mn2 pairs at 2.66 Å and all of the Mn2–Mn4 pairs at 2.79 Å)", "energy_meV_per_magnetic_atom": -75}, {"order": "spins opposed in none of the Mn2–Mn3 pairs at 2.61 Å, 2/3 of the Mn1–Mn3 pairs at 2.63 Å, none of the Mn1–Mn2 pairs at 2.66 Å and 2/3 of the Mn2–Mn4 pairs at 2.79 Å", "energy_meV_per_magnetic_atom": -74}, {"order": "spins opposed in none of the Mn2–Mn3 pairs at 2.61 Å, all of the Mn1–Mn3 pairs at 2.63 Å, 1/3 of the Mn1–Mn2 pairs at 2.66 Å and all of the Mn2–Mn4 pairs at 2.79 Å", "energy_meV_per_magnetic_atom": -70}, {"order": "spins opposed in all of the Mn2–Mn3 pairs at 2.61 Å, all of the Mn1–Mn3 pairs at 2.63 Å, none of the Mn1–Mn2 pairs at 2.66 Å and all of the Mn2–Mn4 pairs at 2.79 Å", "energy_meV_per_magnetic_atom": -41}, {"order": "parallel spins", "energy_meV_per_magnetic_atom": 0}]}, "structure": {"cell": {"a": 9.419, "c": 3.634}, "sites": [["Mg", "1a", 0, 0, 0], ["Mg", "1d", "1/3", "2/3", 0.5], ["Mn", "3j", 0.0966, 0.382, 0], ["Mn", "3j", 0.3871, 0.2194, 0], ["Mn", "3k", 0.055, 0.768, 0.5], ["Mn", "3k", 0.5328, 0.1021, 0.5], ["P", "1e", "2/3", "1/3", 0], ["P", "3j", 0.0892, 0.6258, 0], ["P", "3k", 0.2436, 0.0435, 0.5]], "relaxed_in": "r²SCAN", "starting_structure": "a calculated one from the Alexandria database"}, "ground_state": {"method": "r²SCAN", "program": "dft", "energy_above_hull_meV_per_atom": 30}, "notes_on_the_results": {"notes": ["By their coarse meshes of k-points, the list's energies can be several meV off.", "Spins are opposed in 2/3 of the Mn2–Mn3 pairs at 2.60 Å and in none of the Mn1–Mn3 pairs at 2.62 Å.", "This is the lowest state found from 105 collinear starts. The list's distances and energies, per Mn, are from rougher runs with fewer k-points, on one structure close to the final one. With the two compared states relaxed and with the full k-points, this state lies 45 meV per Mn below parallel spins. The list leaves out further states, from −64 up.", "By our own fit to the orders' energies, the couplings compete. So a non-collinear order, which this search leaves out, is likely to be lower.", "In its magnetic order, a distortion strains the crystal by up to 0.4% and shifts atoms by up to 0.05 Å, which is averaged out in the structure that is given."]}}